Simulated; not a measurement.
{"material": "amorphous SiO₂/largely crystalline HfO₂ with an oxide layer of Pm, at 10.9×10¹⁴ cations/cm²", "family": "thinner and thicker dipole layers between amorphous silica and largely crystalline hafnia", "design": {"dopant": "Pm", "codopant": null, "share": 50, "cations": 12}, "added_cations_1e14_per_cm2": {"Pm": 10.88}, "method": "Learned potentials made this structure. NEP89 quenched the two films, and PET-MAD relaxed them, and then, with every mass set to 25 u, melted the middle of the stack at 5000 K, held it at 3200 K for 4.5 ps, cooled it to 1400 K in 9 ps and then to 100 K, and relaxed it. r²SCAN in our DFT code at 500 eV (PAW, Γ point, dipole correction) then relaxed it for up to 12 steps, towards 0.12 eV/Å. Atoms tagged 0 stayed where the potentials put them, and those tagged 2 moved as one body. The undoped stacks' and crystalline oxides' values were calculated beforehand in our DFT code, with the same PAW files. A threshold shift is the vacuum step of a blank, which is the same stack with a layer of HfO₂, less this stack's. The learned potential is poor for open 4f shells, so it melted La in place of Pm, and only the DFT relaxation tells the two apart. There Pm is trivalent, with its 4f electrons held in the core, so their levels are left out of the gap. The blank's layer has as many cations as this one. What HSE06 adds to the blank is taken from a blank with eight. No cell was tested for whether bonds still join the silica to the hafnia.", "check_against_measurements": "At this dose the method failed its check. With La, Al and Y, mean shifts from the blank were 0.37 V off, where predicting no shift gives 0.29, though the three came out in the measured order. From the stack with no layer, which wasn't the check's zero, they were 0.20 V off. The measured values were interpolated or scaled from other doses, and the other elements and quantities are unchecked at this one. No measured shift was compared for Pm.", "limits": "There is no silicon channel, gate metal or fixed charge, and the layer was put at the interface by hand. The potentials have no explicit long-range electrostatics. PET-MAD's energies favour large dipoles more than r²SCAN's do, so it probably exaggerates differences between layers. The slab's free faces can set its gap. The melt's height is fixed by an assumed volume for each oxide, which the added thickness mostly repeats.", "note": "This is one small glass. Its step scatters from glass to glass by 0.6 to 1.2 V, depending on the layer, so only the mean of many is a prediction. A state's shares are as our DFT code divides it among the atoms, and another division would give other shares.", "caution": "Some of these results are doubtful; see the notes after them.", "zero_of_the_shifts": "The blank only adds HfO₂ to HfO₂, which should shift nothing, yet its vacuum step lies 0.41 ± 0.05 V from that of the stack with no layer, for an unknown cause. So the zero of these shifts is unsure by about that much, and those from the blank were mostly more negative than the measured ones.", "threshold_shift_of_all_cells_V": {"mean": -0.833, "standard_error": 0.078, "cells": 128, "mean_from_the_stack_with_no_layer": -0.423}, "r2SCAN": {"vacuum_step_hafnia_less_silica_eV": -2.31, "slab_gap_eV": 2.857, "highest_filled_state_shares": {"Si": 0.03, "O": 0.95, "Hf": 0.0, "Pm": 0.02}, "lowest_empty_state_shares": {"Si": 0.0, "O": 0.4, "Hf": 0.59, "Pm": 0.01}, "threshold_shift_V": 0.487, "largest_force_left_eV_per_angstrom": 0.171, "dopants": {"Pm": {"effective_coordination_number": 5.17, "oxygen_bond_angstrom": 2.363, "share_of_its_oxygens_on_Si": 0.39, "share_of_its_oxygens_on_Hf": 0.69}}, "Si_O_Si_bridges": 40, "oxygens_on_one_Si": 16, "O_O_bonds": 0}, "structure_from_the_learned_potentials": {"cell_angstrom": [10.5, 10.5, 31.0], "elements": "Si Si Si O O O O O Si O O O O O O O O O Si O Si O O O Si O O O O O Si O Si O O Si Si O Si Si Si O O O Si O O O Si O O Si O Si Si O O O O O O O O Si O O O Si Si O Si Si Hf O O Hf Hf O Hf O O O O O O Hf O Hf O Hf Hf O O Hf Hf O O O O Hf O O Hf O O O O Hf Hf Hf O Hf O O O O O Hf O O O O O Hf O Hf Hf O Hf O O O Hf O Hf O O O O O Hf O O O O O O O O Pm O Pm O O O Pm O Pm O Pm Pm Pm O O Pm O Pm O O Pm O O Pm Pm", "tags": "101000110010010110110100101010110101100011110110011011010001100101011000122122212221121222221212122211121121112211112121112121221111222221211121111111111111111111111111111111", "positions_angstrom": [[5.438, 6.295, 10.839], [5.356, 6.507, 5.962], [5.595, 1.512, 9.28], [4.18, 5.397, 5.801], [1.628, 4.806, 5.729], [1.114, 8.47, 7.896], [2.644, 4.914, 13.139], [4.757, 0.687, 12.927], [8.049, 5.33, 6.173], [6.78, 2.412, 8.626], [4.004, 10.078, 17.845], [6.089, 2.103, 6.11], [2.906, 4.525, 8.025], [3.461, 7.88, 19.38], [0.042, 10.028, 6.097], [8.416, 3.383, 11.697], [6.806, 6.18, 11.588], [6.75, 5.894, 5.368], [3.27, 5.518, 9.224], [8.099, 9.18, 11.021], [1.043, 8.726, 6.303], [5.485, 7.731, 9.938], [2.514, 9.02, 5.744], [9.442, 9.755, 8.43], [0.165, 1.63, 9.666], [4.476, 9.098, 7.648], [4.227, 6.607, 11.956], [7.927, 3.803, 6.682], [2.828, 2.338, 12.186], [8.487, 1.21, 6.879], [9.643, 4.154, 10.97], [1.383, 0.868, 10.367], [0.017, 8.71, 9.053], [9.83, 5.126, 17.543], [3.513, 2.834, 6.088], [3.679, 8.47, 17.897], [8.35, 2.111, 12.709], [0.571, 7.324, 5.643], [4.574, 1.642, 6.461], [4.758, 7.742, 8.482], [4.379, 2.053, 12.148], [9.164, 1.083, 10.078], [4.912, 2.108, 10.59], [7.144, 8.41, 13.638], [0.358, 5.767, 6.082], [0.182, 3.155, 10.202], [0.698, 8.983, 10.477], [5.62, 6.753, 7.544], [9.351, 6.058, 8.608], [10.305, 5.114, 12.091], [8.965, 5.014, 9.758], [4.083, 9.208, 6.067], [4.765, 5.19, 9.848], [2.645, 6.064, 11.979], [9.804, 0.37, 7.301], [9.645, 7.397, 9.425], [4.896, 7.964, 5.342], [0.142, 5.61, 7.703], [4.504, 1.344, 8.066], [6.471, 0.189, 9.748], [6.265, 4.621, 14.908], [0.369, 1.413, 8.006], [4.37, 0.25, 5.643], [6.003, 3.095, 14.349], [9.456, 5.36, 5.347], [2.256, 5.543, 10.489], [3.315, 7.041, 8.648], [1.809, 9.999, 11.179], [7.904, 0.201, 10.619], [8.207, 6.273, 7.494], [3.06, 4.377, 6.402], [7.349, 2.369, 7.09], [1.832, 0.092, 17.416], [9.907, 5.223, 25.601], [6.411, 8.03, 25.657], [8.012, 5.468, 21.439], [1.161, 9.181, 25.226], [9.909, 10.473, 25.602], [8.158, 3.93, 25.23], [6.423, 6.764, 22.042], [1.159, 7.711, 23.835], [1.158, 5.187, 23.643], [2.908, 5.223, 25.597], [4.34, 4.887, 17.135], [0.841, 6.433, 19.368], [2.909, 1.347, 24.127], [9.791, 6.387, 22.047], [8.161, 9.18, 25.23], [6.406, 2.78, 25.658], [6.408, 1.344, 24.132], [1.158, 3.931, 25.225], [8.157, 2.46, 23.844], [0.631, 3.095, 18.937], [2.91, 6.597, 24.127], [8.192, 2.225, 21.424], [4.667, 10.436, 23.644], [2.759, 1.425, 21.902], [2.91, 8.033, 25.652], [4.664, 5.187, 23.645], [4.659, 3.931, 25.227], [1.47, 0.385, 19.612], [6.48, 1.15, 22.007], [9.169, 3.581, 18.658], [8.16, 7.71, 23.841], [5.22, 5.981, 19.908], [2.805, 1.978, 17.806], [8.158, 5.184, 23.647], [0.755, 5.525, 14.002], [2.324, 2.279, 19.706], [4.635, 0.343, 21.449], [4.662, 7.711, 23.839], [9.907, 1.345, 24.13], [2.988, 6.534, 21.926], [7.125, 4.176, 18.201], [2.002, 6.185, 15.511], [5.714, 9.242, 20.834], [8.158, 10.435, 23.647], [8.699, 0.487, 17.919], [6.408, 5.221, 25.604], [9.167, 3.913, 20.742], [0.298, 8.663, 21.174], [2.852, 4.181, 19.939], [1.157, 10.436, 23.643], [1.319, 10.319, 21.523], [9.912, 8.033, 25.653], [5.902, 5.748, 18.014], [4.663, 9.181, 25.228], [1.157, 2.46, 23.836], [1.054, 6.838, 21.212], [2.207, 8.55, 17.154], [7.363, 6.783, 16.938], [8.171, 6.724, 19.909], [6.41, 6.594, 24.131], [4.66, 2.462, 23.838], [9.908, 6.596, 24.129], [6.41, 10.471, 25.606], [2.91, 10.474, 25.596], [7.031, 0.078, 17.004], [2.907, 2.783, 25.651], [8.177, 1.719, 19.533], [4.535, 7.601, 21.02], [3.15, 9.351, 21.568], [9.909, 2.782, 25.655], [4.359, 8.187, 14.406], [4.473, 1.786, 20.039], [3.314, 9.509, 11.0], [1.661, 7.144, 12.685], [9.883, 1.121, 21.952], [5.177, 3.264, 12.969], [8.072, 8.899, 21.336], [5.278, 2.234, 15.483], [8.688, 7.355, 12.26], [7.55, 2.594, 14.072], [9.784, 1.608, 13.113], [2.008, 0.38, 15.507], [4.567, 4.172, 21.419], [9.002, 2.346, 17.108], [5.252, 1.743, 17.628], [0.284, 3.871, 14.907], [9.407, 7.446, 18.129], [6.398, 8.691, 15.67], [4.232, 5.814, 14.795], [7.429, 0.977, 11.993], [9.552, 6.446, 14.48], [1.88, 4.946, 17.788], [4.81, 7.554, 17.18], [5.373, 9.264, 12.091], [6.81, 3.811, 21.581], [8.558, 9.414, 19.265], [8.566, 4.53, 15.604], [10.351, 10.085, 17.263], [1.456, 10.133, 12.765], [1.38, 1.917, 13.775], [2.161, 8.759, 14.492]]}, "structure_after_r2SCAN": {"cell_angstrom": [10.5, 10.5, 31.0], "elements": "Si Si Si O O O O O Si O O O O O O O O O Si O Si O O O Si O O O O O Si O Si O O Si Si O Si Si Si O O O Si O O O Si O O Si O Si Si O O O O O O O O Si O O O Si Si O Si Si Hf O O Hf Hf O Hf O O O O O O Hf O Hf O Hf Hf O O Hf Hf O O O O Hf O O Hf O O O O Hf Hf Hf O Hf O O O O O Hf O O O O O Hf O Hf Hf O Hf O O O Hf O Hf O O O O O Hf O O O O O O O O Pm O Pm O O O Pm O Pm O Pm Pm Pm O O Pm O Pm O O Pm O O Pm Pm", "tags": "101000110010010110110100101010110101100011110110011011010001100101011000122122212221121222221212122211121121112211112121112121221111222221211121111111111111111111111111111111", "positions_angstrom": [[5.516, 6.309, 10.804], [5.356, 6.507, 5.962], [5.571, 1.538, 9.277], [4.18, 5.397, 5.801], [1.628, 4.806, 5.729], [1.114, 8.47, 7.896], [2.646, 5.066, 13.144], [4.851, 0.769, 12.966], [8.049, 5.33, 6.173], [6.78, 2.412, 8.626], [3.651, 10.67, 17.996], [6.089, 2.103, 6.11], [2.906, 4.525, 8.025], [3.178, 8.218, 19.147], [0.042, 10.028, 6.097], [8.717, 3.46, 11.897], [6.936, 6.142, 11.426], [6.75, 5.894, 5.368], [3.307, 5.515, 9.215], [8.174, 9.366, 11.017], [1.043, 8.726, 6.303], [5.507, 7.77, 9.928], [2.514, 9.02, 5.744], [9.442, 9.755, 8.43], [0.201, 1.718, 9.636], [4.476, 9.098, 7.648], [4.347, 6.644, 11.954], [7.927, 3.803, 6.682], [2.818, 2.378, 12.302], [8.487, 1.21, 6.879], [9.73, 4.27, 10.936], [1.4, 0.94, 10.346], [0.017, 8.71, 9.053], [9.715, 5.859, 17.159], [3.513, 2.834, 6.088], [3.597, 9.044, 17.817], [8.318, 2.19, 12.829], [0.571, 7.324, 5.643], [4.574, 1.642, 6.461], [4.758, 7.742, 8.482], [4.362, 2.099, 12.161], [9.178, 1.227, 10.031], [4.798, 2.057, 10.562], [6.922, 8.544, 13.357], [0.358, 5.767, 6.082], [0.275, 3.239, 10.206], [0.708, 9.028, 10.455], [5.62, 6.753, 7.544], [9.351, 6.058, 8.608], [10.352, 5.439, 11.864], [8.938, 4.944, 9.682], [4.083, 9.208, 6.067], [4.82, 5.219, 9.81], [2.744, 6.172, 11.943], [9.804, 0.37, 7.301], [9.638, 7.394, 9.445], [4.896, 7.964, 5.342], [0.142, 5.61, 7.703], [4.504, 1.344, 8.066], [6.465, 0.228, 9.776], [6.278, 5.09, 14.476], [0.369, 1.413, 8.006], [4.37, 0.25, 5.643], [5.94, 3.519, 14.142], [9.456, 5.36, 5.347], [2.334, 5.557, 10.503], [3.315, 7.041, 8.648], [1.792, 10.067, 11.154], [7.934, 0.371, 10.612], [8.207, 6.273, 7.494], [3.06, 4.377, 6.402], [7.349, 2.369, 7.09], [1.611, 0.511, 17.168], [9.644, 5.953, 25.178], [6.147, 8.76, 25.234], [7.775, 6.129, 20.99], [0.898, 9.911, 24.803], [9.646, 11.203, 25.18], [7.895, 4.661, 24.807], [6.3, 7.554, 21.671], [0.896, 8.442, 23.412], [0.894, 5.917, 23.22], [2.645, 5.954, 25.174], [4.318, 5.839, 16.937], [0.5, 7.401, 19.066], [2.646, 2.078, 23.704], [9.512, 7.211, 21.588], [7.898, 9.91, 24.807], [6.143, 3.511, 25.235], [6.145, 2.074, 23.709], [0.895, 4.662, 24.802], [7.893, 3.19, 23.421], [0.624, 4.073, 18.492], [2.647, 7.328, 23.704], [7.894, 2.895, 20.974], [4.404, 11.167, 23.222], [2.543, 2.214, 21.49], [2.647, 8.764, 25.23], [4.401, 5.918, 23.222], [4.396, 4.661, 24.804], [1.014, 1.276, 19.183], [6.154, 1.865, 21.591], [9.118, 4.283, 18.268], [7.896, 8.44, 23.418], [5.111, 6.474, 19.758], [2.612, 2.429, 17.326], [7.895, 5.914, 23.224], [0.704, 5.754, 13.809], [2.167, 3.017, 19.132], [4.316, 0.945, 21.0], [4.398, 8.442, 23.416], [9.644, 2.075, 23.707], [2.681, 7.271, 21.592], [7.16, 4.931, 17.76], [1.844, 6.563, 15.363], [5.403, 9.822, 20.511], [7.895, 11.165, 23.224], [8.487, 1.073, 17.53], [6.145, 5.952, 25.181], [8.938, 4.581, 20.338], [-0.154, 9.6, 20.891], [2.849, 4.856, 19.478], [0.894, 11.167, 23.22], [0.935, 11.24, 21.101], [9.649, 8.763, 25.23], [5.942, 6.53, 17.828], [4.399, 9.911, 24.805], [0.894, 3.19, 23.413], [0.802, 7.868, 20.883], [2.218, 8.974, 16.9], [7.279, 7.493, 16.516], [7.772, 7.355, 19.417], [6.147, 7.325, 23.708], [4.396, 3.192, 23.415], [9.645, 7.326, 23.706], [6.146, 11.201, 25.183], [2.647, 11.204, 25.173], [6.791, 0.7, 16.624], [2.644, 3.514, 25.228], [7.94, 2.329, 19.124], [4.376, 8.079, 20.753], [2.695, 10.121, 21.091], [9.646, 3.513, 25.232], [4.269, 8.364, 14.465], [4.301, 2.465, 19.624], [3.306, 9.588, 11.0], [1.822, 7.334, 12.598], [9.645, 1.936, 21.567], [5.224, 3.405, 12.713], [7.763, 9.443, 20.885], [5.019, 3.007, 15.354], [8.568, 7.488, 12.141], [7.442, 2.838, 14.083], [9.534, 1.388, 13.41], [1.891, 0.651, 15.287], [4.35, 4.605, 21.068], [9.009, 2.929, 16.82], [4.98, 2.072, 17.318], [0.059, 4.078, 14.511], [9.151, 8.129, 17.706], [6.226, 9.19, 15.321], [4.169, 6.076, 14.666], [7.383, 1.219, 11.908], [9.499, 6.74, 14.188], [1.779, 6.031, 17.664], [5.012, 8.486, 17.328], [5.42, 9.476, 11.821], [6.578, 4.498, 21.197], [8.23, 10.028, 18.861], [8.463, 4.984, 15.302], [10.12, 10.435, 17.007], [1.371, 10.264, 12.708], [1.147, 2.019, 13.643], [2.137, 8.94, 14.378]]}, "notes_on_the_results": {"known_limit": "Where our DFT code holds a lanthanide's 4f shell in the core, it uses pslibrary's PAW files with an added f projector. That projector was set by agreement with VASP, so a repeat in VASP isn't wholly independent. "}, "run_times": ["melt and quench of 2 cells with the learned potential PET-MAD, 64 runs (174 atoms): 4,081 to 6,000 s each on 4 vCPUs (AMD EPYC).", "r²SCAN relaxation in our DFT code, 128 runs (174 atoms): 169 to 997 s each on 16 vCPUs (AMD EPYC, Intel Xeon).", "HSE06 single point in our DFT code, 4 runs (174 atoms): 548 to 1,548 s each on 16 vCPUs (AMD EPYC, Intel Xeon)."]}